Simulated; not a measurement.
{"formula": "KCdUTe3", "space_group": "P2_1/m", "property": "magnetic ground state among collinear orders", "method": {"name": "r²SCAN+rVV10", "program": "dft", "known_error": "On compounds of Ce, Yb and the actinides in our tests, it told rightly whether a magnet has a net moment or is an antiferromagnet in 29 of 41, and gave moments to 30 of 43 that have no magnetic order. Its competing phases and elements may have used any of our builds. Put on one zero, their energies agreed within 0.13 meV per atom in nine of ten, but about one magnetic run in fifty ended in another state."}, "notes": ["The moments are spins alone, and a site's is that within a sphere whose radius is about 0.4 of its atom's shortest bond.", "A label such as Te2 counts that element's sites, in the structure's order.", "The values with spin–orbit coupling rest on a further run, with no atom moved and the spins started along c. All the others leave it out. A small change in an actinide's spin doesn't show that the coupling matters little.", "A partly filled 5f shell has several states in r²SCAN, and a calculation can end in one that is up to 0.1 eV per atom above the lowest, with another gap and another ranking of the magnetic orders.", "The moments on uranium are the spins alone, without the orbital moment, which opposes the spin and is usually as large or larger. The real moments on uranium, and their order, may be quite different, or they may vanish.", "With spin–orbit coupling a gap in r²SCAN+rVV10 is usually too narrow, so it needn't be nearer the real one than the gap without."], "caution": "Some of these results are doubtful; see the notes after them.", "values": {"magnetic_order": "ferromagnetic", "kind_of_order_is_decided_in_this_method": false, "net_moment_μB_per_formula_unit": 3.0, "magnetisation_T": 0.16, "site_moments_μB": {"U": 2.81, "Te2": -0.05}, "with_spin_orbit": {"sizes_of_spin_moments_μB": {"U": 2.64}, "net_spin_moment_μB_per_formula_unit": 2.89}, "without_it_on_the_same_k_points": {"sizes_of_spin_moments_μB": {"U": 2.81}, "net_spin_moment_μB_per_formula_unit": 3.0}, "list_of_orders": [{"order": "spins opposed in 1/4 of the U–U pairs at 4.45 Å, 1/4 at 7.79 Å and 1/4 at 8.68 Å", "energy_meV_per_magnetic_atom": -14.4}, {"order": "parallel spins", "energy_meV_per_magnetic_atom": 0}, {"order": "spins opposed in none of the U–U pairs at 4.45 Å, all at 7.79 Å and none at 8.68 Å", "energy_meV_per_magnetic_atom": 0.3}, {"order": "spins opposed in none of the U–U pairs at 4.45 Å, none at 7.79 Å and all at 8.68 Å", "energy_meV_per_magnetic_atom": 0.7}, {"order": "spins opposed in all of the U–U pairs at 4.45 Å, none at 7.79 Å and all at 8.68 Å", "energy_meV_per_magnetic_atom": 18.8}]}, "structure": {"cell": {"a": 9.433, "b": 4.563, "c": 10.537, "beta": 105.44}, "sites": [["K", "2e", 0.2098, 0.25, 0.2424], ["Cd", "2e", 0.0854, 0.25, 0.6063], ["U", "2e", 0.6767, 0.25, 0.1402], ["Te", "2e", 0.0905, 0.25, 0.8718], ["Te", "2e", 0.5447, 0.25, 0.8331], ["Te", "2e", 0.7691, 0.25, 0.4678]], "relaxed_in": "r²SCAN+rVV10", "starting_structure": "a calculated one from the Alexandria database"}, "ground_state": {"method": "r²SCAN+rVV10", "program": "dft", "energy_above_hull_meV_per_atom": 39}, "notes_on_the_results": {"notes": ["By their coarse meshes of k-points, the list's energies can be several meV off.", "The magnetic order is undecided, since the lowest states are too close to rank with confidence. One of them has opposed spins and no net moment, and the values are for another.", "No state is clearly lower than this one, of those found from 11 collinear starts. The list's distances and energies, per U, are from rougher runs with fewer k-points, on the structure relaxed from parallel spins. With the full k-points, the best other state lies 0.6 meV per U lower. That is so slight that parallel spins are shown by convention. The gap depends on the order: in r²SCAN+rVV10 and on the same k-points, another state, with opposed spins and no net moment, has a gap that is 0.28 eV wider. The list leaves out further states, from +0.7 up.", "The rougher runs and the final ones disagree by far more than their k-points explain, so they probably reached different fillings of the orbitals. So the differences from parallel spins in the list aren't couplings of the spins, and the order is in doubt.", "In r²SCAN+rVV10, a gap as narrow as this crystal's is often half the real one, or less."]}}